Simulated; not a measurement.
{"material": "amorphous Hf₇₇Ta₁₇Al₆ oxide", "nominal_atomic_percent": {"Al": 1.96, "Hf": 25.2, "O": 67.27, "Ta": 5.56}, "how_its_cells_were_made": "The learned potential PET-MAD-S 1.6 cooled 6 melts of about 102 atoms (starting temperature 4200 to 4500 K) at 93 to 99 K/ps, with its pressure corrected to DFT's, to 45% of their starting temperature, and then to 300 K in a few ps. VASP, in r²SCAN+rVV10 without spin, then relaxed each glass's atoms and volume at 0 K. Springs kept the hot anions from pairing. So fast a quench leaves more disorder than a real glass has, and the composition may really crystallise or unmix.", "cell": "Number 3 of 6. One cell's values scatter about the glass's.", "atoms_in_the_cell": {"Al": 2, "Hf": 26, "O": 70, "Ta": 6}, "structure": {"method": "A learned potential's quench, last relaxed in r²SCAN+rVV10 by our DFT code.", "cubic_cell_side_angstrom": 10.888, "positions_angstrom": {"Al": [[9.19, 4.31, 0.45], [2.51, 1.23, 7.01]], "Hf": [[2.75, 8.8, 6.9], [6.29, 8.11, 5.94], [8.43, 7.12, 0.06], [8.45, 7.44, 3.38], [6.52, 5.45, 9.0], [5.9, 9.56, 2.72], [2.01, 2.9, 3.83], [0.55, 5.93, 2.58], [9.18, 3.38, 3.65], [8.14, 5.55, 6.21], [8.19, 0.4, 4.53], [10.46, 1.58, 9.49], [7.85, 10.39, 8.51], [0.9, 10.1, 4.2], [3.1, 8.17, 2.09], [4.58, 7.73, 10.08], [5.5, 0.35, 6.55], [10.7, 1.08, 6.5], [3.09, 4.37, 8.08], [0.62, 6.86, 5.67], [10.71, 4.8, 8.49], [5.6, 3.54, 4.85], [7.74, 2.68, 7.86], [6.78, 2.28, 1.96], [5.64, 5.95, 2.59], [3.6, 5.93, 5.17]], "O": [[7.88, 5.16, 10.54], [1.75, 8.44, 4.84], [7.73, 0.86, 6.65], [2.4, 6.57, 6.73], [6.11, 2.41, 0.14], [3.58, 2.31, 8.0], [8.13, 9.52, 3.29], [10.23, 3.56, 10.13], [6.62, 6.49, 7.24], [8.31, 1.39, 9.33], [3.61, 3.59, 10.1], [5.7, 5.64, 4.7], [3.59, 8.65, 8.69], [8.36, 0.88, 2.48], [3.92, 9.79, 3.15], [1.21, 7.7, 2.11], [0.69, 8.28, 7.36], [2.53, 10.02, 1.15], [6.04, 3.52, 8.75], [3.59, 4.0, 4.25], [5.92, 3.91, 2.76], [9.94, 5.7, 1.23], [8.74, 8.73, 7.6], [9.99, 10.46, 5.09], [7.42, 6.54, 1.86], [5.42, 0.79, 2.49], [4.03, 0.86, 0.05], [0.53, 9.32, 10.06], [9.65, 2.0, 4.98], [9.93, 6.83, 9.42], [6.34, 10.21, 4.92], [4.31, 4.59, 6.55], [8.57, 3.3, 1.71], [9.85, 2.66, 7.69], [1.17, 1.25, 10.86], [1.62, 2.14, 5.66], [1.58, 5.61, 4.44], [8.37, 4.69, 8.13], [8.59, 5.14, 4.21], [0.21, 3.71, 3.23], [2.92, 7.2, 0.2], [6.29, 9.46, 7.45], [3.18, 2.47, 2.14], [8.63, 9.17, 10.11], [1.66, 5.29, 9.57], [6.92, 10.09, 0.99], [4.31, 7.94, 5.83], [3.8, 6.69, 3.21], [9.79, 0.36, 0.21], [9.25, 8.26, 1.53], [3.65, 10.69, 6.94], [7.26, 2.28, 4.07], [9.94, 10.76, 8.18], [1.4, 10.62, 6.14], [10.77, 10.24, 2.33], [8.13, 7.45, 5.39], [4.79, 5.51, 0.82], [1.11, 1.32, 8.15], [10.36, 7.11, 3.97], [7.17, 3.73, 6.16], [6.61, 7.31, 9.96], [1.26, 4.13, 7.4], [2.0, 0.74, 3.38], [5.92, 0.91, 8.52], [6.27, 7.83, 3.69], [4.85, 1.82, 5.48], [5.0, 8.36, 1.22], [2.0, 4.89, 1.61], [4.41, 5.9, 9.15], [10.12, 5.82, 6.72]], "Ta": [[10.25, 8.59, 8.66], [3.01, 5.22, 0.13], [3.57, 0.69, 1.96], [8.73, 10.14, 1.36], [4.82, 2.06, 9.7], [0.78, 10.47, 0.61]]}}, "density": {"method": "The volume that VASP's r²SCAN+rVV10 gave after the learned potential's quench.", "known_error": "It was 4% from the measured density (root mean square) in 45 oxide glasses and dense films.", "g_per_cm3": 8.88}, "thermal_conductivity": {"method": "Calculated by the harmonic theory of Allen and Feldman, in r²SCAN+rVV10 without spin, by our plane-wave PAW DFT code. That relaxed the cell's atoms again at its volume, to 0.003 eV/Å, and found its force constants by perturbation theory, at 500 eV and Γ. They were interpolated to 4×4×4 wavevectors, with the long-ranged forces of the Born charges. A mode's diffusivity sums its couplings to the others by the heat flux, and we gave that sum's delta function a Gaussian's standard deviation of 1.1 meV, which is four spacings of the lower half of the modes. The modes have Bose–Einstein statistics, and the structure is frozen at every temperature. Anharmonicity, the long free paths of sound waves, any electrons' heat and a film's interfaces are left out.", "known_error": "It usually reads low, and it failed its check on films. For about 55 bulk oxide glasses at room temperature, it gave a median 0.8 of the measured value, and 0.65 to 1.1 for eight in ten. About a quarter of those were measured as diffusivities, which we multiplied by our own heat capacities. For 19 oxide and nitride films the median was 0.8 too, but that range was 0.5 to 1.6, and it predicted the changes between one laboratory's films no better than assuming none. In–Zn and In–Ga–Zn oxides read 0.45 to 0.75, and no oxide of Hf or Zr could be checked. Other temperatures are nearly unchecked, and the cold values can be much lower still, as Si₃N₄'s was at 100 K.", "at_300_k_w_per_m_k": 0.772, "along_x_y_and_z_at_300_k_w_per_m_k": [0.828, 0.724, 0.764], "by_temperature_w_per_m_k": {"100 K": 0.373, "150 K": 0.516, "200 K": 0.627, "250 K": 0.711, "300 K": 0.772, "400 K": 0.85, "500 K": 0.894, "600 K": 0.921}}, "dielectric_response": {"method": "Perturbation theory in r²SCAN+rVV10 by our DFT code, on a shifted 2×2×2 mesh, with the ions' part from the harmonic modes at Γ. One soft mode can dominate that part in a cell.", "known_error": "These weren't themselves checked against measurements. In 356 oxide cells both constants were a median 2% above those of a method in VASP, whose static constant erred by about 25% against measured oxides. That one was 1.6 to 1.8 times too high for five of nine films with much La or Zr, and only 0.4 to 0.6 of the four highest measured constants, those of Nb₂O₅, SrTa₂O₆, LaLuO₃ and a bismuth borate.", "electronic_dielectric_constant": 4.31, "static_dielectric_constant": 17.9, "mean_born_charges_e": {"Al": 3.21, "Hf": 4.98, "O": -2.44, "Ta": 5.78}}, "run_times": ["r²SCAN+rVV10 relaxation, perturbation theory with a field and Allen–Feldman sums in our DFT code (104 atoms): 910 s on 16 vCPUs (AMD EPYC)."]}